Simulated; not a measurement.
{"formula": "C29H33BNO2P", "space_group": "P1", "property": "effective masses", "method": {"name": "r²SCAN+rVV10 without spin–orbit coupling or phonons, as the bare bands' conductivity masses, averaged over each edge's carriers at 300 K", "program": "The DFT code and BoltzTraP2 26.3.1"}, "notes": ["A carrier's mass is the harmonic mean over directions.", "The distance to the next band is the least at one k-point, among the states within 0.1 eV of the edge.", "A density-of-states mass gives the effective density of states at 300 K, and can lie under the conductivity mass where a band isn't parabolic.", "Values are capped at 50 mₑ. A heavier mass is only rough, and the interpolation's noise can make it far too light.", "Coordinates of k are in the reciprocal axes of the conventional cell.", "The remaining notes are on the crystal's structure and ground state.", "In a crystal of molecules, the gap in r²SCAN+rVV10 was typically 35 to 45% narrower than by G₀W₀ in our tests."], "caution": "Some of these results are doubtful; see the notes after them.", "structure": {"cell": {"a": 7.594, "b": 9.191, "c": 10.246, "alpha": 95.06, "beta": 108.44, "gamma": 110.58}, "sites": [["C", "1a", 0, 0, 0], ["C", "1a", -0.0159, 0.3808, 0.9256], ["C", "1a", 0.0137, -0.0003, 0.6391], ["C", "1a", 0.0303, 0.3827, 0.3045], ["C", "1a", 0.0581, 0.995, 0.1422], ["C", "1a", 0.0525, 0.1588, 0.6849], ["C", "1a", 0.1266, 0.3114, 0.4], ["C", "1a", 0.1339, 0.5412, 0.3042], ["C", "1a", 0.1607, 0.9419, 0.6972], ["C", "1a", 0.2, 0.7233, 0.9911], ["C", "1a", 0.2135, 0.4528, 0.9689], ["C", "1a", 0.2377, 0.2615, 0.7885], ["C", "1a", 0.2799, 0.4329, 0.8429], ["C", "1a", 0.3243, 0.3975, 0.4963], ["C", "1a", 0.3318, 0.6288, 0.3977], ["C", "1a", 0.3471, 0.0441, 0.7997], ["C", "1a", 0.3855, 0.2031, 0.8449], ["C", "1a", 0.4267, 0.5564, 0.4957], ["C", "1a", 0.4382, 0.7984, 0.3976], ["C", "1a", 0.4461, 0.9148, 0.4988], ["C", "1a", 0.5289, 0.0755, 0.4988], ["C", "1a", 0.5251, 0.8458, 0.2978], ["C", "1a", 0.6068, 0.1228, 0.3963], ["C", "1a", 0.6068, 0.0084, 0.2982], ["C", "1a", 0.6573, 0.8236, 0.9599], ["C", "1a", 0.7142, 0.8187, 0.1024], ["C", "1a", 0.7261, 0.5755, 0.6752], ["C", "1a", 0.8002, 0.9136, 0.9088], ["C", "1a", 0.9166, 0.9036, 0.1929], ["H", "1a", 0.0485, 0.1884, 0.4023], ["H", "1a", 0.0588, 0.5992, 0.2319], ["H", "1a", 0.0567, 0.6904, 0.0077], ["H", "1a", 0.1109, 0.07, 0.96], ["H", "1a", 0.1302, 0.8177, 0.6615], ["H", "1a", 0.1704, 0.7173, 0.8791], ["H", "1a", 0.2106, 0.4773, 0.6542], ["H", "1a", 0.214, 0.062, 0.2136], ["H", "1a", 0.2777, 0.3898, 0.0433], ["H", "1a", 0.2942, 0.8466, 0.0478], ["H", "1a", 0.3833, 0.8772, 0.5773], ["H", "1a", 0.3965, 0.3395, 0.5699], ["H", "1a", 0.4451, 0.5005, 0.8839], ["H", "1a", 0.4633, 0.0005, 0.8447], ["H", "1a", 0.5304, 0.2828, 0.9254], ["H", "1a", 0.532, 0.1626, 0.579], ["H", "1a", 0.5012, 0.7569, 0.8883], ["H", "1a", 0.4979, 0.4385, 0.2656], ["H", "1a", 0.6678, 0.2476, 0.3925], ["H", "1a", 0.6678, 0.4907, 0.1447], ["H", "1a", 0.671, 0.0459, 0.2201], ["H", "1a", 0.6504, 0.5251, 0.7457], ["H", "1a", 0.7449, 0.4826, 0.6134], ["H", "1a", 0.7782, 0.6185, 0.3434], ["H", "1a", 0.7552, 0.9156, 0.7976], ["H", "1a", 0.8733, 0.6693, 0.7382], ["H", "1a", 0.8752, 0.3176, 0.2314], ["H", "1a", 0.8682, 0.9203, 0.5595], ["H", "1a", 0.9118, 0.4313, 0.8431], ["H", "1a", 0.9242, 0.2524, 0.8852], ["H", "1a", 0.963, 0.8987, 0.3037], ["H", "1a", 0.9388, 0.2044, 0.6394], ["H", "1a", 0.9438, 0.4012, 0.0166], ["B", "1a", 0.6262, 0.5405, 0.2402], ["P", "1a", 0.5322, 0.6973, 0.1706], ["O", "1a", 0.1835, 0.5013, 0.7381], ["O", "1a", 0.6181, 0.6499, 0.5854], ["N", "1a", 0.303, 0.621, 0.0437]], "relaxed_in": "r²SCAN+rVV10", "starting_structure": "a measured one from the Crystallography Open Database"}, "values": {"electron_mass_mₑ": 4.1, "electron_masses_by_direction_mₑ": {"at 20° from the normal to the ac plane": 2.5, "at 19° from c": 4.8, "at 21° from [1−11]": 8.8}, "electron_density_of_states_mass_mₑ": 3.3, "effective_density_of_conduction_states_at_300_K_per_cm3": 1.5e+20, "conduction_bottom_at": "zone-boundary point k = (0.5, 0, 0)", "distance_to_the_next_conduction_band_eV": 0.11, "hole_mass_mₑ": 16, "hole_masses_by_direction_mₑ": {"along b": 5.8, "at 6° from c": "over 50", "normal to the bc plane": "over 50"}, "hole_density_of_states_mass_mₑ": 11, "effective_density_of_valence_states_at_300_K_per_cm3": 8.7e+20, "valence_top_at": "zone-boundary point k = (0.5, −0.5, 0)", "distance_to_the_next_valence_band_eV": 0.05}, "ground_state": {"method": "r²SCAN+rVV10", "program": "dft", "energy_above_hull_meV_per_atom": 217, "magnetic_order": "none"}, "notes_on_the_results": {"notes": ["Holes, whose edge lies at the zone-boundary point k = (0.5, −0.5, 0): 5.77 mₑ along b, 100 at 6° from c and 140 normal to the bc plane, with a harmonic mean of 15.8. Their density-of-states mass, with all bands and valleys, is 10.6 mₑ. At the edge's own wavevector, the next band lies 0.13 eV lower. Among the states within 0.1 eV of the edge, that vertical distance falls to about 0.05 eV.", "HSE06 puts the valence top at zone-boundary point k = (0, 0.5, −0.5), so the holes' masses may differ from these."], "on_the_method": {"known_error": "We have no test on crystals of molecules or on bands as narrow as its electrons' and holes', whose masses depend strongly on the functional, and whose real carriers often hop as small polarons."}}, "run_times": {"this_property": ["r²SCAN+rVV10 single point with band energies, 4 runs (67 atoms, 18 k-points): from 20 s (bands at 50 k-points) to 2.5 min (bands at 320 k-points) on 16 vCPUs, summing to 6.1 min.", "BoltzTraP2, band interpolation and Boltzmann transport (67 atoms, 5 bands, 281 irreducible k-points): 3 s on 4 vCPUs (AMD EPYC).", "Together these used 98 vCPU-minutes."]}}